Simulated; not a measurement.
{"formula": "Cs2HgCl4", "space_group": "Pnma", "property": "the elastic constants, and the bulk, shear and Young's moduli", "method": {"name": "small strains, starting from the crystal as relaxed in rev-vdW-DF2", "program": "VASP 6.6.1", "run_in": "rev-vdW-DF2", "as_run": ["VASP strained the relaxed crystal, in rev-vdW-DF2."], "by_quantity": ["bulk modulus: rev-vdW-DF2, Hill's mean"], "in_general": "The cell is strained slightly along each independent direction, its atoms are relaxed, and the elastic constants are read from the stresses, in the ground state's own method and magnetic order. The moduli are Hill's means for a dense polycrystal at 0 K. They say how a perfect crystal gives at first, and nothing of when it yields or breaks. Our DFT code, VASP or ABINIT gives the forces and stresses, and our own scripts fit the constants to them. Outside our DFT code they also relax the atoms, and they correct VASP's stress for its cutoff."}, "notes": ["VASP strained the relaxed crystal, in rev-vdW-DF2."], "caution": "Some of these results are doubtful; see the notes after them.", "structure": {"cell": {"a": 9.907, "b": 7.482, "c": 13.242}, "sites": [["Cs", "4c", 0.02, 0.25, 0.1714], ["Cs", "4c", 0.3842, 0.25, 0.9164], ["Hg", "4c", 0.2867, 0.25, 0.5784], ["Cl", "4c", 0.0354, 0.25, 0.9031], ["Cl", "4c", 0.1799, 0.25, 0.4032], ["Cl", "8d", 0.1705, 0.5181, 0.6535]], "relaxed_in": "rev-vdW-DF2", "starting_structure": "a calculated one from the Materials Project"}, "values": {"bulk_modulus_in_GPa": 12, "shear_modulus_in_GPa": 4, "Young's_modulus_in_GPa": 10}, "notes_on_the_results": {"notes": ["Elastic constants in GPa (atoms relaxed under strains of about 1%, x along a and y in the plane of a and b): C₁₁ = 33.9, C₁₂ = 8.4, C₁₃ = 7.2, C₂₂ = 20.4, C₂₃ = 7.9, C₃₃ = 13.9, C₄₄ = 1.0, C₅₅ = 4.6, C₆₆ = 2.5.", "A polycrystal, by Hill's mean: bulk modulus 12.1 GPa, shear modulus 3.6 GPa, Young's modulus 9.7 GPa, Poisson's ratio 0.37. The crystal is so anisotropic that the mean is only a rough guide, since Reuss's and Voigt's bounds put the shear modulus between 2.5 and 4.6 GPa."]}, "run_times": {"this_calculation": ["The learned potential PET-OMat, finite-difference Hessian to precondition DFT's relaxation, 7 runs (28 atoms): 13 to 19 s each on 4 vCPUs (AMD EPYC), summing to 2.0 min.", "VASP, rev-vdW-DF2 relaxation in a fixed cell for the elastic constants, 7 runs (28 atoms, 24 k-points): from 7.8 min (2 steps) to 31 min (6 steps) on 32 vCPUs, summing to 2.3 h.", "Together these used 75 vCPU-hours."]}}